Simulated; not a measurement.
{"formula": "K2TlBiI6", "space_group": "R3", "property": "Bader charges", "method": {"name": "r²SCAN+rVV10, with Bader's analysis of the density", "program": "our DFT code", "known_error": "In our tests on over 100 crystals, our DFT code's and VASP's mean charges of an element differed by 0.01 e in the median, and by about 0.3 e at most, in perchlorates, where our DFT code's match a calculation with all the electrons."}, "notes": ["A Bader charge is not an oxidation state: in a salt it's usually smaller, and in an alloy it also counts how the atoms share the space.", "Our own script averages the atoms' charges, and gives any maximum of the density on a bond between two like atoms of a non-metal or metalloid to those atoms.", "The values leave out spin–orbit coupling.", "The remaining notes are on the crystal's structure and ground state.", "Without spin–orbit coupling, the gap in r²SCAN+rVV10 of a compound of Pb, Bi or Po can be far wider than the real one, as it is in PbTe and Bi₂Te₃.", "With spin–orbit coupling a gap in r²SCAN+rVV10 is usually too narrow, so it needn't be nearer the real one than the gap without."], "structure": {"cell": {"a": 8.595, "c": 21.652}, "sites": [["K", "3a", 0, 0, 0], ["K", "3a", 0, 0, 0.4851], ["Tl", "3a", 0, 0, 0.2007], ["Bi", "3a", 0, 0, 0.6924], ["I", "9b", 0.0139, 0.3943, 0.4383], ["I", "9b", 0.0576, 0.6874, 0.2731]], "relaxed_in": "r²SCAN+rVV10", "starting_structure": "a calculated one from the Alexandria database"}, "values": {"mean_charges_e": {"K": 0.84, "Tl": 0.6, "Bi": 1.21, "I": -0.58}, "mean_basin_volumes_Å3": {"K": 23.4, "Tl": 32.6, "Bi": 24.6, "I": 55.7}}, "ground_state": {"method": "r²SCAN+rVV10", "program": "our DFT code", "energy_above_hull_meV_per_atom": 38, "magnetic_order": "none"}, "notes_on_the_results": {"notes": ["The basins leave out 5% of the cell, where the density is under 0.001 electrons per bohr³."]}, "run_times": {"this_property": ["Our DFT code, r²SCAN+rVV10 single point with Bader charges (10 atoms, 98 k-points): 64 s on 4 vCPUs (Intel Xeon)."]}}